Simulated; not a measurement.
{"formula": "Ta5VSb2", "space_group": "P-4m2", "property": "electric field gradients and quadrupole couplings", "method": {"name": "r²SCAN", "program": "dft", "known_error": "In our tests on 74 crystals, 83 quadrupole couplings of various elements lay typically 10% from the measured ones, and within 25% four times in five, though small ones can be far off."}, "notes": ["The gradients are for atoms at rest. Vzz is the tensor's principal value of largest size. A coupling is the size of eQVzz/h, for the isotope's tabulated quadrupole moment Q (Stone, IAEA, INDC(NDS)-0833, 2021). A site's number counts its element's sites in the structure's order.", "Spin–orbit coupling is left out, which can move the gradients at and beside Ta and Sb. In our tests it moved some heavy elements' by next to nothing, and Bi's in Bi₂Se₃ by over half."], "caution": "Some of these results are doubtful; see the notes after them.", "values": {"sites": {"Ta1": {"Vzz_1e21_V_per_m2": -7.19, "asymmetry": 0.0, "isotope": "181Ta", "quadrupole_coupling_size_MHz": 551, "highest_NQR_line_MHz": 118}, "Ta2": {"Vzz_1e21_V_per_m2": -9.34, "asymmetry": 0.53, "isotope": "181Ta", "quadrupole_coupling_size_MHz": 716, "highest_NQR_line_MHz": 149}, "V": {"Vzz_1e21_V_per_m2": -3.85, "asymmetry": 0.0, "isotope": "51V", "quadrupole_coupling_size_MHz": 4.84, "highest_NQR_line_MHz": 1.04}, "Sb": {"Vzz_1e21_V_per_m2": 2.19, "asymmetry": 0.94, "Vzz_axis": "at right angles to c", "isotope": "121Sb", "quadrupole_coupling_size_MHz": 28.8, "highest_NQR_line_MHz": 7.69}}}, "structure": {"cell": {"a": 5.241, "c": 5.178}, "sites": [["Ta", "1a", 0, 0, 0], ["Ta", "4k", 0.2505, 0.5, 0.2457], ["V", "1d", 0, 0, 0.5], ["Sb", "2g", 0, 0.5, 0.7415]], "relaxed_in": "r²SCAN", "starting_structure": "a calculated one from the Open Quantum Materials Database"}, "ground_state": {"method": "r²SCAN", "program": "dft", "energy_above_hull_meV_per_atom": 25, "magnetic_order": "none"}, "notes_on_the_results": {"notes": ["By Löwdin's projections, Sb's p orbital along the axis of Vzz holds 1.19 electrons, and the two across it 1.18 each on average. These counts move charge from anions to cations, so they compare only between sites with like neighbours, and to about 0.03 electron. In our tests an imbalance of under 0.2 electron followed the gradient poorly.", "At Ta1, Ta2 and V, a coarser mesh of k-points may change the gradient by up to a quarter, or by 0.04 × 10²¹ V/m² where it is small.", "Where the asymmetry is near 1, Vzz's sign and axis say little."]}, "run_times": {"this_property": ["r²SCAN single point with electric field gradients (8 atoms, 2,662 k-points): 14 s on 16 vCPUs (AMD EPYC).", "r²SCAN single point with electric field gradients (8 atoms, 1,296 k-points): 62 s on 4 vCPUs (Intel Xeon).", "r²SCAN single point (8 atoms, 588 k-points): 56 s on 4 vCPUs (Intel Xeon).", "Together these used 12 vCPU-minutes."]}}